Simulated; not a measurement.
{"formula": "YOF", "space_group": "Pbca", "property": "band gap", "method": {"name": "HSE06, without phonons or spin–orbit coupling, but for the values that name the coupling", "program": "dft"}, "notes": ["Coordinates of k are in the reciprocal axes of the conventional cell."], "structure": {"cell": {"a": 5.427, "b": 10.813, "c": 10.738}, "sites": [["Y", "8c", 0.2115, 0.0139, 0.1257], ["Y", "8c", 0.2407, 0.2367, 0.3758], ["O", "8c", 0.0078, 0.6321, 0.5048], ["O", "8c", 0.019, 0.625, 0.2419], ["F", "8c", 0.0084, 0.6161, 0.9922], ["F", "8c", 0.0118, 0.1253, 0.742]], "relaxed_in": "r²SCAN", "starting_structure": "a calculated one from the Open Quantum Materials Database"}, "values": {"band_gap_eV": 6.63, "gap_type": "direct", "valence_top_at": "Γ", "conduction_bottom_at": "Γ", "least_direct_gap_eV": 6.63, "band_gap_with_spin_orbit_eV": 6.63}, "measured": ["Measured on YOF (R-3m): band gap 7.2 eV (powder)."], "ground_state": {"method": "r²SCAN", "program": "dft", "energy_above_hull_meV_per_atom": 23, "band_gap_eV": 5.48, "magnetic_order": "none"}, "notes_on_the_results": {"notes": ["The valence bands are as high at the zone-boundary point k = (0, 0.5, 0), to within 0.01 eV.", "Spin–orbit coupling doesn't change the gap in r²SCAN on this structure, and so is taken not to change HSE06's.", "The remaining notes are on the crystal's structure and ground state.", "The crystal lies 23 meV per atom above another structure of this formula, a measured one (COD 2106385) in space group R-3m."], "on_the_method": {"known_error": "In our tests on 19 crystals other than halides to which it gave over 6 eV, HSE06 missed the measured gap, mostly an edge of absorption, by 0.65 eV on average, and was usually too narrow."}}, "run_times": {"this_property": ["HSE06 single point with band energies (48 atoms, 8 k-points, bands at 4 k-points): 54 s on 16 vCPUs (AMD EPYC).", "r²SCAN+SOC single point with band energies (48 atoms, 24 k-points, with a search for the band edges over many further k-points): 71 s on 16 vCPUs (AMD EPYC).", "Together these used 33 vCPU-minutes.", "Of these, the runs added for a study of the band edges with spin–orbit coupling (methods run: r²SCAN+SOC) used 19 vCPU-minutes.", "A calculation may also rest on runs that weren't added for it."]}}